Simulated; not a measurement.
{"formula": "FeAu5", "space_group": "C2/m", "property": "Bader charges", "method": {"name": "r²SCAN, with Bader's analysis of the density", "program": "our DFT code", "known_error": "In our tests on over 100 crystals, our DFT code's and VASP's mean charges of an element differed by 0.01 e in the median, and by about 0.3 e at most, in perchlorates, where our DFT code's match a calculation with all the electrons."}, "notes": ["Sites are numbered by element in the order of the structure's list, and are given only where an element's atoms differ by 0.05 e or more.", "A Bader charge is not an oxidation state: in a salt it's usually smaller, and in an alloy it also counts how the atoms share the space.", "Our own script averages the atoms' charges, and gives any maximum of the density on a bond between two like atoms of a non-metal or metalloid to those atoms.", "Electrons between the atoms, as in an electride, count as an atom's unless the density has a maximum there.", "The values leave out spin–orbit coupling.", "The remaining notes are on the crystal's structure and ground state.", "r²SCAN puts the magnetic metals Cr, Fe and Co too low in energy beside many of their compounds, so one that has been made can seem unstable, most of all where that element is among its competing phases.", "A non-collinear magnetic order, of which none was calculated, may be lower.", "r²SCAN can give a metal moments that are too large, or that the real one lacks, and can choose the wrong order."], "caution": "The crystal's structure or ground state is in some doubt; see the notes after the results.", "structure": {"cell": {"a": 9.047, "b": 4.004, "c": 5.927, "beta": 108.93}, "sites": [["Fe", "2a", 0, 0, 0], ["Au", "2c", 0, 0, 0.5], ["Au", "4i", 0.341, 0, 0.6779], ["Au", "4i", 0.3307, 0, 0.161]], "relaxed_in": "r²SCAN", "starting_structure": "a calculated one from the Alexandria database"}, "values": {"mean_charges_e": {"Fe": 0.88, "Au": -0.18}, "charges_of_unlike_sites_e": {"Au1": -0.13, "Au2": -0.17, "Au3": -0.21}, "mean_basin_volumes_Å3": {"Fe": 11.2, "Au": 18.1}}, "ground_state": {"method": "r²SCAN", "program": "our DFT code", "energy_above_hull_meV_per_atom": 56, "magnetic_order": "antiferromagnetic"}, "notes_on_the_results": {"notes": ["The remaining notes are on the crystal's structure and ground state.", "The crystal's relaxation moved far from the starting structure.", "In its magnetic order, a distortion strains the crystal by up to 1.0% and shifts atoms by up to 0.01 Å, which is averaged out in the structure that is given."]}, "run_times": {"this_property": ["Our DFT code, r²SCAN single point with Bader charges (12 atoms, 480 k-points, spin-polarised): 94 s on 16 vCPUs (AMD EPYC)."]}}